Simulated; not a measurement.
{"formula": "C15H13BrO4", "space_group": "P-1", "property": "Bader charges", "method": {"name": "r²SCAN+rVV10, with Bader's analysis of the density", "program": "our DFT code", "known_error": "In our tests on over 100 crystals, our DFT code's and VASP's mean charges of an element differed by 0.01 e in the median, and by about 0.3 e at most, in perchlorates, where our DFT code's match a calculation with all the electrons."}, "notes": ["Sites are numbered by element in the order of the structure's list, and are given only where an element's atoms differ by 0.05 e or more.", "A Bader charge is not an oxidation state: in a salt it's usually smaller, and in an alloy it also counts how the atoms share the space.", "Our own script averages the atoms' charges, and gives any maximum of the density on a bond between two like atoms of a non-metal or metalloid to those atoms.", "The remaining notes are on the crystal's structure and ground state.", "In a crystal of molecules, the gap in r²SCAN+rVV10 was typically 35 to 45% narrower than by G₀W₀ in our tests."], "values": {"mean_charges_e": {"C": 0.27, "H": 0.07, "O": -1.2, "Br": -0.1}, "charges_of_unlike_sites_e": {"C1": 1.61, "C2": 0.0, "C3": 0.4, "C4": -0.02, "C5": 0.42, "C6": 0.02, "C7": 0.02, "C8": 0.01, "C9": -0.03, "C10": 0.02, "C11": 0.03, "C12": -0.17, "C13": 0.06, "C14": -0.02, "C15": 1.64, "H1": 0.06, "H2": 0.08, "H3": 0.05, "H4": 0.04, "H5": 0.06, "H6": 0.06, "H7": 0.1, "H8": 0.11, "H9": 0.06, "H10": 0.06, "H11": 0.05, "H12": 0.08, "H13": 0.1, "O1": -1.18, "O2": -1.21, "O3": -1.23, "O4": -1.16}, "mean_basin_volumes_Å3": {"C": 8.9, "H": 6.2, "O": 15.6, "Br": 34.0}}, "structure": {"cell": {"a": 6.592, "b": 7.932, "c": 13.235, "alpha": 101.82, "beta": 93.09, "gamma": 109.53}, "sites": [["C", "2i", 0.0133, 0.0645, 0.2322], ["C", "2i", 0.0664, 0.2654, 0.0115], ["C", "2i", 0.0427, 0.8473, 0.0841], ["C", "2i", 0.0485, 0.6611, 0.9185], ["C", "2i", 0.1221, 0.4519, 0.6604], ["C", "2i", 0.2543, 0.1105, 0.4355], ["C", "2i", 0.2593, 0.1466, 0.252], ["C", "2i", 0.2619, 0.8855, 0.1128], ["C", "2i", 0.2698, 0.7009, 0.9441], ["C", "2i", 0.3042, 0.9394, 0.3966], ["C", "2i", 0.3287, 0.2464, 0.367], ["C", "2i", 0.3583, 0.8965, 0.3017], ["C", "2i", 0.3681, 1.0037, 0.2191], ["C", "2i", 0.3748, 0.812, 0.0408], ["C", "2i", 0.4294, 0.6467, 0.6069], ["H", "2i", -0.0365, 0.572, 0.8441], ["H", "2i", 0.0145, 0.5262, 0.6481], ["H", "2i", 0.0885, 0.3904, 0.7267], ["H", "2i", 0.0799, 0.0765, 0.4388], ["H", "2i", 0.1059, 0.3465, 0.5902], ["H", "2i", 0.2392, 0.296, 0.0291], ["H", "2i", 0.2545, 0.3517, 0.3854], ["H", "2i", 0.302, 0.8512, 0.4496], ["H", "2i", 0.3049, 0.2459, 0.203], ["H", "2i", 0.3356, 0.1746, 0.5153], ["H", "2i", 0.359, 0.6442, 0.8885], ["H", "2i", 0.4531, 0.1556, 0.9376], ["H", "2i", 0.4601, 0.9244, 0.7856], ["O", "2i", 0.081, 0.083, 0.8494], ["O", "2i", 0.1043, 0.8759, 0.7168], ["O", "2i", 0.3258, 0.6169, 0.5228], ["O", "2i", 0.3439, 0.5777, 0.6855], ["Br", "2i", 0.4497, 0.6892, 0.2677]], "relaxed_in": "r²SCAN+rVV10", "starting_structure": "a measured one from the Crystallography Open Database"}, "ground_state": {"method": "r²SCAN+rVV10", "program": "our DFT code", "energy_above_hull_meV_per_atom": 230, "magnetic_order": "none"}, "notes_on_the_results": {"notes": ["The remaining notes are on the crystal's structure and ground state.", "Its volume ends 6% smaller than in the measured structure from which it began. The calculation leaves out thermal and zero-point expansion."]}, "run_times": {"this_property": ["Our DFT code, r²SCAN+rVV10 single point with Bader charges (66 atoms, 80 k-points): 30 s on 16 vCPUs (AMD EPYC)."]}}